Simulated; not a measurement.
{"material": "amorphous Al₀.₉Lu₀.₁O₁.₅ on GaN", "family": "amorphous insulators on GaN and silicon carbide", "design": {"channel": "GaN", "host": "Al", "guest": "Lu", "share": 0.1, "nitrogen": 0}, "what": "one periodic stack of amorphous Al₀.₉Lu₀.₁O₁.₅ and GaN(0001), with two interfaces", "formula": "Al45Ga120Lu5H18N120O84", "method": "Quenched from the melt with the learned potential PET-MAD, and partly relaxed in r²SCAN with the channel's inner planes held. The barriers use this stack's line-up, HSE06 edges for the channel, and dielectric-dependent PBE0 edges for the vibrating glass. The channel is two mirrored halves, whose backs are capped with hydrogen and face each other across a gap.", "check_against_measurements": {"summary": "Barriers for holes were compared with 18 photoemission values from three groups, mostly of simple oxides on GaN. A change of insulator within one group's values was 0.63 eV off, against 1.03 eV for predicting no change, but among the metal oxides alone it was hardly better than predicting no change. Barriers for electrons failed the same check (1.6 eV off, no better than no change), and oxynitrides, the interface's own dipole and the other properties are unchecked.", "properties": {"barrier for holes": {"bar": "missed, with an error in a change of 0.63 eV, where 0.5 was allowed and predicting no change gives 1.03", "least_change_taken_as_resolved": "0.65 eV"}}, "failed": {"barrier for electrons": "an error in a change of 1.63 eV, against a bar of 0.50 and 1.60 for predicting no change"}}, "known_limit": "Against 12 measured cases on GaN and SiC, ten of this method's conduction edges were within about 0.8 eV, as often high as low. MgO's was about 3 eV too low, and that of an oxide of Al and Ti 1.5 eV too high. So a change in the barrier for electrons between insulators was no better than predicting none.", "caveats": ["By our own rule, a cell is partly crystallised if its cations' strongest Bragg peak is over half a perfect crystal's. Glassy ones have 0.15 to 0.4 of it, and some lie between.", "The hybrid's gaps of these glasses can miss those of real films by about 2 eV either way. Silica's is 9.9 eV against a measured 8.9 (Afanas'ev and Stesmans, 2000), and MgO's barriers on GaN are 2.3 eV for holes and 0.1 for electrons, against a measured 1.2 and 2.8 (Supardan and colleagues, 2019)."], "against_photoemission": "This very pair wasn't compared. In the check's Al₂O₃ on GaN, the insulator's conduction edge over the channel's valence edge is 0.13 eV above the median of 3 series of measurements (whose values span 0.8 eV), and the barrier for holes is within 0.1 eV of the median of 2 series of measurements (whose values span 0.8 eV). This design may miss by another amount.", "quench_ps": 13.8, "partly_crystallised": false, "strongest_bragg_peak_of_the_cations": 0.269, "barriers_ev": {"electrons": 1.876, "holes": 1.81}, "r2scan_gap_at_one_k_point_ev": 2.362, "largest_force_left_ev_angstrom": 0.066, "structure_from_learned_potential": {"lattice_angstrom": [[9.567, 5.524, 0.0], [-9.567, 5.524, 0.0], [0.0, 0.0, 45.506]], "sites_fractional": [["Ga", 0.0058, 0.5024, 0.6153], ["Ga", 0.169, 0.8369, 0.6158], ["Ga", 0.0049, 0.999, 0.6174], ["Ga", 0.1773, 0.332, 0.6158], ["Ga", 0.3333, 0.6624, 0.6171], ["Ga", 0.3421, 0.1659, 0.6142], ["Ga", 0.5047, 0.4985, 0.6167], ["Ga", 0.6703, 0.8339, 0.6154], ["Ga", 0.4988, 0.9886, 0.6166], ["Ga", 0.6678, 0.3273, 0.6164], ["Ga", 0.8292, 0.6598, 0.617], ["Ga", 0.8398, 0.1656, 0.6157], ["N", 0.1711, 0.6705, 0.6021], ["N", 0.338, 0.998, 0.6017], ["N", 0.1724, 0.1635, 0.6022], ["N", 0.3397, 0.5009, 0.6022], ["N", 0.4994, 0.8268, 0.6021], ["N", 0.5067, 0.3337, 0.6015], ["N", 0.6679, 0.6653, 0.6026], ["N", 0.8407, 0.0013, 0.6022], ["N", 0.6678, 0.1587, 0.6033], ["N", 0.8337, 0.4947, 0.6026], ["N", 0.9964, 0.829, 0.6029], ["N", 0.0076, 0.3336, 0.6028], ["Ga", 0.1678, 0.6676, 0.5594], ["Ga", 0.3339, 0.9995, 0.559], ["Ga", 0.1669, 0.166, 0.5594], ["Ga", 0.3346, 0.5007, 0.5595], ["Ga", 0.4995, 0.8323, 0.5594], ["Ga", 0.5011, 0.3339, 0.559], ["Ga", 0.6668, 0.6663, 0.5596], ["Ga", 0.8347, 0.0003, 0.5594], ["Ga", 0.6665, 0.1653, 0.5597], ["Ga", 0.8332, 0.4994, 0.5596], ["Ga", 0.9991, 0.8328, 0.5598], ["Ga", 0.0013, 0.3335, 0.5596], ["N", 0.0, 0.5, 0.5454], ["N", 0.1667, 0.8333, 0.5454], ["N", 0.0, 0.0, 0.5454], ["N", 0.1667, 0.3333, 0.5454], ["N", 0.3333, 0.6667, 0.5454], ["N", 0.3333, 0.1667, 0.5454], ["N", 0.5, 0.5, 0.5454], ["N", 0.6667, 0.8333, 0.5454], ["N", 0.5, 0.0, 0.5454], ["N", 0.6667, 0.3333, 0.5454], ["N", 0.8333, 0.6667, 0.5454], ["N", 0.8333, 0.1667, 0.5454], ["Ga", 0.0, 0.5, 0.5024], ["Ga", 0.1667, 0.8333, 0.5024], ["Ga", 0.0, 0.0, 0.5024], ["Ga", 0.1667, 0.3333, 0.5024], ["Ga", 0.3333, 0.6667, 0.5024], ["Ga", 0.3333, 0.1667, 0.5024], ["Ga", 0.5, 0.5, 0.5024], ["Ga", 0.6667, 0.8333, 0.5024], ["Ga", 0.5, 0.0, 0.5024], ["Ga", 0.6667, 0.3333, 0.5024], ["Ga", 0.8333, 0.6667, 0.5024], ["Ga", 0.8333, 0.1667, 0.5024], ["N", 0.1667, 0.6667, 0.4884], ["N", 0.3333, 1.0, 0.4884], ["N", 0.1667, 0.1667, 0.4884], ["N", 0.3333, 0.5, 0.4884], ["N", 0.5, 0.8333, 0.4884], ["N", 0.5, 0.3333, 0.4884], ["N", 0.6667, 0.6667, 0.4884], ["N", 0.8333, 1.0, 0.4884], ["N", 0.6667, 0.1667, 0.4884], ["N", 0.8333, 0.5, 0.4884], ["N", 0.0, 0.8333, 0.4884], ["N", 1.0, 0.3333, 0.4884], ["Ga", 0.1667, 0.6667, 0.4453], ["Ga", 0.3333, 1.0, 0.4453], ["Ga", 0.1667, 0.1667, 0.4453], ["Ga", 0.3333, 0.5, 0.4453], ["Ga", 0.5, 0.8333, 0.4453], ["Ga", 0.5, 0.3333, 0.4453], ["Ga", 0.6667, 0.6667, 0.4453], ["Ga", 0.8333, 1.0, 0.4453], ["Ga", 0.6667, 0.1667, 0.4453], ["Ga", 0.8333, 0.5, 0.4453], ["Ga", 0.0, 0.8333, 0.4453], ["Ga", 1.0, 0.3333, 0.4453], ["N", 0.0, 0.5, 0.4313], ["N", 0.1667, 0.8333, 0.4313], ["N", 0.0, 0.0, 0.4313], ["N", 0.1667, 0.3333, 0.4313], ["N", 0.3333, 0.6667, 0.4313], ["N", 0.3333, 0.1667, 0.4313], ["N", 0.5, 0.5, 0.4313], ["N", 0.6667, 0.8333, 0.4313], ["N", 0.5, 0.0, 0.4313], ["N", 0.6667, 0.3333, 0.4313], ["N", 0.8333, 0.6667, 0.4313], ["N", 0.8333, 0.1667, 0.4313], ["Ga", 0.0, 0.5, 0.3883], ["Ga", 0.1667, 0.8333, 0.3883], ["Ga", 0.0, 0.0, 0.3883], ["Ga", 0.1667, 0.3333, 0.3883], ["Ga", 0.3333, 0.6667, 0.3883], ["Ga", 0.3333, 0.1667, 0.3883], ["Ga", 0.5, 0.5, 0.3883], ["Ga", 0.6667, 0.8333, 0.3883], ["Ga", 0.5, 0.0, 0.3883], ["Ga", 0.6667, 0.3333, 0.3883], ["Ga", 0.8333, 0.6667, 0.3883], ["Ga", 0.8333, 0.1667, 0.3883], ["N", 0.1667, 0.6667, 0.3742], ["N", 0.3333, 1.0, 0.3742], ["N", 0.1667, 0.1667, 0.3742], ["N", 0.3333, 0.5, 0.3742], ["N", 0.5, 0.8333, 0.3742], ["N", 0.5, 0.3333, 0.3742], ["N", 0.6667, 0.6667, 0.3742], ["N", 0.8333, 1.0, 0.3742], ["N", 0.6667, 0.1667, 0.3742], ["N", 0.8333, 0.5, 0.3742], ["N", 0.0, 0.8333, 0.3742], ["N", 1.0, 0.3333, 0.3742], ["H", 0.3333, 1.0, 0.3518], ["H", 0.1667, 0.1667, 0.3518], ["H", 0.3333, 0.5, 0.3518], ["H", 0.5, 0.8333, 0.3518], ["H", 0.6667, 0.6667, 0.3518], ["H", 0.6667, 0.1667, 0.3518], ["H", 0.8333, 0.5, 0.3518], ["H", 0.0, 0.8333, 0.3518], ["H", 1.0, 0.3333, 0.3518], ["Ga", 0.9975, 0.4929, 0.0027], ["Ga", 0.1707, 0.836, 0.0014], ["Ga", 0.0028, 0.9929, 0.9992], ["Ga", 0.1701, 0.335, 0.9986], ["Ga", 0.3318, 0.6676, 0.003], ["Ga", 0.3383, 0.1653, 1.0], ["Ga", 0.4997, 0.5033, 0.9986], ["Ga", 0.669, 0.8353, 0.998], ["Ga", 0.5031, 0.9964, 0.9993], ["Ga", 0.667, 0.3348, 0.9991], ["Ga", 0.8349, 0.665, 0.0003], ["Ga", 0.8414, 0.1644, 0.0006], ["N", 0.1625, 0.6647, 0.0148], ["N", 0.3394, 0.0003, 0.0151], ["N", 0.1685, 0.1654, 0.0119], ["N", 0.3331, 0.4993, 0.0146], ["N", 0.5039, 0.8321, 0.0144], ["N", 0.501, 0.3367, 0.0136], ["N", 0.6687, 0.6689, 0.0126], ["N", 0.8361, 0.9955, 0.0141], ["N", 0.6713, 0.167, 0.012], ["N", 0.8323, 0.4977, 0.0149], ["N", 0.0015, 0.8297, 0.0149], ["N", 0.0047, 0.3305, 0.0154], ["Ga", 0.1659, 0.6667, 0.0577], ["Ga", 0.3345, 0.0003, 0.0574], ["Ga", 0.1667, 0.1666, 0.0561], ["Ga", 0.3333, 0.499, 0.0571], ["Ga", 0.5016, 0.8338, 0.0572], ["Ga", 0.5003, 0.3342, 0.0566], ["Ga", 0.6667, 0.6673, 0.0562], ["Ga", 0.8335, 0.9987, 0.0568], ["Ga", 0.6673, 0.167, 0.0562], ["Ga", 0.8327, 0.4997, 0.0573], ["Ga", 0.0, 0.8329, 0.0573], ["Ga", 0.0011, 0.3326, 0.0576], ["N", 0.0, 0.5, 0.0711], ["N", 0.1667, 0.8333, 0.0711], ["N", 0.0, 0.0, 0.0711], ["N", 0.1667, 0.3333, 0.0711], ["N", 0.3333, 0.6667, 0.0711], ["N", 0.3333, 0.1667, 0.0711], ["N", 0.5, 0.5, 0.0711], ["N", 0.6667, 0.8333, 0.0711], ["N", 0.5, 0.0, 0.0711], ["N", 0.6667, 0.3333, 0.0711], ["N", 0.8333, 0.6667, 0.0711], ["N", 0.8333, 0.1667, 0.0711], ["Ga", 0.0, 0.5, 0.1141], ["Ga", 0.1667, 0.8333, 0.1141], ["Ga", 0.0, 0.0, 0.1141], ["Ga", 0.1667, 0.3333, 0.1141], ["Ga", 0.3333, 0.6667, 0.1141], ["Ga", 0.3333, 0.1667, 0.1141], ["Ga", 0.5, 0.5, 0.1141], ["Ga", 0.6667, 0.8333, 0.1141], ["Ga", 0.5, 0.0, 0.1141], ["Ga", 0.6667, 0.3333, 0.1141], ["Ga", 0.8333, 0.6667, 0.1141], ["Ga", 0.8333, 0.1667, 0.1141], ["N", 0.1667, 0.6667, 0.1282], ["N", 0.3333, 1.0, 0.1282], ["N", 0.1667, 0.1667, 0.1282], ["N", 0.3333, 0.5, 0.1282], ["N", 0.5, 0.8333, 0.1282], ["N", 0.5, 0.3333, 0.1282], ["N", 0.6667, 0.6667, 0.1282], ["N", 0.8333, 1.0, 0.1282], ["N", 0.6667, 0.1667, 0.1282], ["N", 0.8333, 0.5, 0.1282], ["N", 0.0, 0.8333, 0.1282], ["N", 1.0, 0.3333, 0.1282], ["Ga", 0.1667, 0.6667, 0.1712], ["Ga", 0.3333, 1.0, 0.1712], ["Ga", 0.1667, 0.1667, 0.1712], ["Ga", 0.3333, 0.5, 0.1712], ["Ga", 0.5, 0.8333, 0.1712], ["Ga", 0.5, 0.3333, 0.1712], ["Ga", 0.6667, 0.6667, 0.1712], ["Ga", 0.8333, 1.0, 0.1712], ["Ga", 0.6667, 0.1667, 0.1712], ["Ga", 0.8333, 0.5, 0.1712], ["Ga", 0.0, 0.8333, 0.1712], ["Ga", 1.0, 0.3333, 0.1712], ["N", 0.0, 0.5, 0.1853], ["N", 0.1667, 0.8333, 0.1853], ["N", 0.0, 0.0, 0.1853], ["N", 0.1667, 0.3333, 0.1853], ["N", 0.3333, 0.6667, 0.1853], ["N", 0.3333, 0.1667, 0.1853], ["N", 0.5, 0.5, 0.1853], ["N", 0.6667, 0.8333, 0.1853], ["N", 0.5, 0.0, 0.1853], ["N", 0.6667, 0.3333, 0.1853], ["N", 0.8333, 0.6667, 0.1853], ["N", 0.8333, 0.1667, 0.1853], ["Ga", 0.0, 0.5, 0.2283], ["Ga", 0.1667, 0.8333, 0.2283], ["Ga", 0.0, 0.0, 0.2283], ["Ga", 0.1667, 0.3333, 0.2283], ["Ga", 0.3333, 0.6667, 0.2283], ["Ga", 0.3333, 0.1667, 0.2283], ["Ga", 0.5, 0.5, 0.2283], ["Ga", 0.6667, 0.8333, 0.2283], ["Ga", 0.5, 0.0, 0.2283], ["Ga", 0.6667, 0.3333, 0.2283], ["Ga", 0.8333, 0.6667, 0.2283], ["Ga", 0.8333, 0.1667, 0.2283], ["N", 0.1667, 0.6667, 0.2424], ["N", 0.3333, 1.0, 0.2424], ["N", 0.1667, 0.1667, 0.2424], ["N", 0.3333, 0.5, 0.2424], ["N", 0.5, 0.8333, 0.2424], ["N", 0.5, 0.3333, 0.2424], ["N", 0.6667, 0.6667, 0.2424], ["N", 0.8333, 1.0, 0.2424], ["N", 0.6667, 0.1667, 0.2424], ["N", 0.8333, 0.5, 0.2424], ["N", 0.0, 0.8333, 0.2424], ["N", 1.0, 0.3333, 0.2424], ["H", 0.3333, 1.0, 0.2648], ["H", 0.1667, 0.1667, 0.2648], ["H", 0.3333, 0.5, 0.2648], ["H", 0.5, 0.8333, 0.2648], ["H", 0.6667, 0.6667, 0.2648], ["H", 0.6667, 0.1667, 0.2648], ["H", 0.8333, 0.5, 0.2648], ["H", 0.0, 0.8333, 0.2648], ["H", 1.0, 0.3333, 0.2648], ["O", 0.6211, 0.5687, 0.8714], ["O", 0.9853, 0.7798, 0.7902], ["O", 0.1133, 0.67, 0.8123], ["O", 0.7967, 0.8516, 0.7567], ["O", 0.0733, 0.019, 0.8573], ["O", 0.7094, 0.3104, 0.7499], ["Al", 0.7898, 0.2717, 0.6779], ["O", 0.669, 0.3645, 0.9587], ["O", 0.4838, 0.528, 0.959], ["O", 0.6594, 0.2869, 0.6573], ["Al", 0.4587, 0.4108, 0.8762], ["O", 0.9083, 0.3956, 0.7031], ["O", 0.6631, 0.6839, 0.8092], ["O", 0.4666, 0.9642, 0.658], ["Al", 0.2432, 0.862, 0.8825], ["Al", 0.5311, 0.53, 0.7914], ["Al", 0.6545, 0.7126, 0.8497], ["O", 0.0689, 0.7621, 0.8634], ["Al", 0.5326, 0.0788, 0.8859], ["O", 0.8099, 0.6289, 0.6575], ["O", 0.9534, 0.4366, 0.9633], ["O", 0.5056, 0.7335, 0.8542], ["Al", 0.27, 0.4026, 0.8371], ["O", 0.1558, 0.8633, 0.6555], ["O", 0.6861, 0.8768, 0.9563], ["Al", 0.3396, 0.5389, 0.943], ["O", 0.385, 0.5111, 0.8093], ["Al", 0.8647, 0.5123, 0.9437], ["O", 0.8422, 0.6507, 0.9597], ["O", 0.7954, 0.4732, 0.8066], ["O", 0.6223, 0.995, 0.9029], ["O", 0.8085, 0.5745, 0.7123], ["Al", 0.0215, 0.8163, 0.9369], ["O", 0.4999, 0.7824, 0.706], ["O", 0.1987, 0.9291, 0.7565], ["O", 0.4906, 0.6976, 0.9168], ["O", 0.3402, 0.8821, 0.8025], ["Lu", 0.9362, 0.769, 0.7438], ["O", 0.2109, 0.0477, 0.8042], ["O", 0.3119, 0.6662, 0.963], ["O", 0.901, 0.1582, 0.9621], ["Al", 0.0002, 0.3238, 0.9437], ["Al", 0.99, 0.8608, 0.8793], ["O", 0.2477, 0.7628, 0.7073], ["O", 0.23, 0.1795, 0.6962], ["Al", 0.3467, 0.9913, 0.9411], ["O", 0.4795, 0.0017, 0.7482], ["O", 0.8236, 0.9778, 0.7035], ["Al", 0.1768, 0.0069, 0.6807], ["Lu", 0.672, 0.6082, 0.9199], ["Al", 0.8467, 0.457, 0.7311], ["O", 0.8242, 0.8524, 0.8559], ["O", 0.5199, 0.378, 0.706], ["O", 0.4898, 0.3848, 0.9124], ["O", 0.9031, 0.3039, 0.9112], ["Al", 0.5432, 0.8736, 0.9327], ["Al", 0.9246, 0.0318, 0.844], ["O", 0.779, 0.0991, 0.7543], ["O", 0.6446, 0.1458, 0.6996], ["O", 0.147, 0.9225, 0.907], ["O", 0.3173, 0.6539, 0.6582], ["Al", 0.0912, 0.6177, 0.8508], ["Al", 0.1945, 0.0861, 0.7671], ["Al", 0.3083, 0.9189, 0.7287], ["Al", 0.6764, 0.3272, 0.7887], ["Al", 0.8047, 0.1303, 0.8923], ["Al", 0.9511, 0.6021, 0.7936], ["O", 0.9225, 0.3065, 0.8019], ["O", 0.0353, 0.2426, 0.7053], ["Al", 0.826, 0.3812, 0.8874], ["O", 0.5127, 0.4699, 0.657], ["O", 0.6797, 0.8688, 0.6538], ["O", 0.3381, 0.4714, 0.8732], ["O", 0.1265, 0.2354, 0.8277], ["O", 0.2198, 0.3471, 0.6557], ["Al", 0.3619, 0.3208, 0.6742], ["O", 0.0289, 0.0287, 0.6582], ["O", 0.2654, 0.7087, 0.8657], ["O", 0.8959, 0.1676, 0.8568], ["O", 0.5478, 0.3787, 0.7805], ["O", 0.0204, 0.5189, 0.6554], ["Al", 0.8014, 0.1423, 0.7935], ["Al", 0.2059, 0.683, 0.9345], ["Al", 0.1711, 0.8617, 0.7983], ["O", 0.0364, 0.6521, 0.9301], ["O", 0.3711, 0.1556, 0.9608], ["O", 0.8794, 0.7798, 0.9103], ["Al", 0.7139, 0.8434, 0.7906], ["O", 0.4849, 0.964, 0.9593], ["Al", 0.8654, 0.9963, 0.9434], ["O", 0.3493, 0.0371, 0.7003], ["O", 0.556, 0.8495, 0.7905], ["O", 0.3061, 0.2529, 0.7517], ["O", 0.3042, 0.4541, 0.7123], ["Al", 0.9495, 0.1074, 0.6784], ["O", 0.6349, 0.1443, 0.7961], ["O", 0.3711, 0.2904, 0.8472], ["O", 0.7788, 0.4793, 0.9092], ["O", 0.3285, 0.8423, 0.9167], ["O", 0.049, 0.8695, 0.7056], ["O", 0.831, 0.0075, 0.8079], ["Al", 0.4813, 0.3774, 0.7438], ["Lu", 0.0048, 0.6828, 0.6796], ["Al", 0.494, 0.1264, 0.6753], ["O", 0.5097, 0.5523, 0.7527], ["Al", 0.4993, 0.9715, 0.7859], ["O", 0.8888, 0.0477, 0.9078], ["Al", 0.2152, 0.1402, 0.8367], ["O", 0.9472, 0.4515, 0.8586], ["O", 0.0539, 0.0951, 0.7494], ["Al", 0.9928, 0.334, 0.8369], ["Al", 0.3822, 0.8026, 0.6805], ["O", 0.4724, 0.1274, 0.9166], ["O", 0.6326, 0.663, 0.7003], ["Lu", 0.3566, 0.7002, 0.8208], ["O", 0.3726, 0.1752, 0.655], ["Al", 0.8744, 0.0204, 0.7406], ["Al", 0.6634, 0.5348, 0.6839], ["Lu", 0.1423, 0.4549, 0.6821], ["Al", 0.1808, 0.2522, 0.7243], ["O", 0.9644, 0.5837, 0.755], ["Al", 0.4703, 0.6098, 0.7189], ["O", 0.1755, 0.3747, 0.9575], ["O", 0.8692, 0.1898, 0.6578], ["Al", 0.6689, 0.8302, 0.6895], ["O", 0.9798, 0.9454, 0.9592], ["O", 0.1849, 0.865, 0.9613], ["O", 0.3854, 0.9959, 0.8639], ["O", 0.6965, 0.2171, 0.8752], ["Al", 0.3685, 0.641, 0.8851], ["O", 0.2291, 0.5544, 0.9146], ["Al", 0.511, 0.276, 0.9371], ["Al", 0.6516, 0.135, 0.7373], ["O", 0.1649, 0.4862, 0.8353]]}, "structure_after_r2scan": {"lattice_angstrom": [[9.567, 5.524, 0.0], [-9.567, 5.524, 0.0], [0.0, 0.0, 45.506]], "sites_fractional": [["Ga", 0.0037, 0.5048, 0.6155], ["Ga", 0.1662, 0.8388, 0.6163], ["Ga", 0.002, 0.0008, 0.6176], ["Ga", 0.1753, 0.3338, 0.616], ["Ga", 0.3314, 0.6648, 0.6174], ["Ga", 0.3396, 0.1676, 0.6145], ["Ga", 0.5024, 0.5, 0.6168], ["Ga", 0.6684, 0.8359, 0.6158], ["Ga", 0.4965, 0.9905, 0.6169], ["Ga", 0.665, 0.3286, 0.6165], ["Ga", 0.8265, 0.661, 0.6172], ["Ga", 0.8369, 0.1677, 0.6161], ["N", 0.1694, 0.6727, 0.6022], ["N", 0.3358, 0.9998, 0.6018], ["N", 0.1703, 0.165, 0.6023], ["N", 0.3379, 0.503, 0.6023], ["N", 0.4978, 0.829, 0.6023], ["N", 0.5044, 0.3352, 0.6015], ["N", 0.6657, 0.6672, 0.6026], ["N", 0.8386, 0.0036, 0.6023], ["N", 0.6656, 0.1604, 0.6032], ["N", 0.8313, 0.496, 0.6027], ["N", 0.9939, 0.8305, 0.603], ["N", 0.0057, 0.3355, 0.6031], ["Ga", 0.1677, 0.6681, 0.5596], ["Ga", 0.3337, 0.9996, 0.5592], ["Ga", 0.1667, 0.1662, 0.5595], ["Ga", 0.3345, 0.5011, 0.5596], ["Ga", 0.4992, 0.8325, 0.5596], ["Ga", 0.501, 0.3341, 0.5591], ["Ga", 0.6665, 0.6666, 0.5597], ["Ga", 0.8346, 0.0006, 0.5596], ["Ga", 0.6662, 0.1654, 0.5598], ["Ga", 0.8329, 0.4996, 0.5597], ["Ga", 0.9987, 0.8329, 0.56], ["Ga", 0.0011, 0.3338, 0.5598], ["N", 0.0, 0.5, 0.5454], ["N", 0.1667, 0.8333, 0.5454], ["N", 0.0, 0.0, 0.5454], ["N", 0.1667, 0.3333, 0.5454], ["N", 0.3333, 0.6667, 0.5454], ["N", 0.3333, 0.1667, 0.5454], ["N", 0.5, 0.5, 0.5454], ["N", 0.6667, 0.8333, 0.5454], ["N", 0.5, 0.0, 0.5454], ["N", 0.6667, 0.3333, 0.5454], ["N", 0.8333, 0.6667, 0.5454], ["N", 0.8333, 0.1667, 0.5454], ["Ga", 0.0, 0.5, 0.5024], ["Ga", 0.1667, 0.8333, 0.5024], ["Ga", 0.0, 0.0, 0.5024], ["Ga", 0.1667, 0.3333, 0.5024], ["Ga", 0.3333, 0.6667, 0.5024], ["Ga", 0.3333, 0.1667, 0.5024], ["Ga", 0.5, 0.5, 0.5024], ["Ga", 0.6667, 0.8333, 0.5024], ["Ga", 0.5, 0.0, 0.5024], ["Ga", 0.6667, 0.3333, 0.5024], ["Ga", 0.8333, 0.6667, 0.5024], ["Ga", 0.8333, 0.1667, 0.5024], ["N", 0.1667, 0.6667, 0.4884], ["N", 0.3333, 1.0, 0.4884], ["N", 0.1667, 0.1667, 0.4884], ["N", 0.3333, 0.5, 0.4884], ["N", 0.5, 0.8333, 0.4884], ["N", 0.5, 0.3333, 0.4884], ["N", 0.6667, 0.6667, 0.4884], ["N", 0.8333, 1.0, 0.4884], ["N", 0.6667, 0.1667, 0.4884], ["N", 0.8333, 0.5, 0.4884], ["N", 0.0, 0.8333, 0.4884], ["N", 1.0, 0.3333, 0.4884], ["Ga", 0.1667, 0.6667, 0.4453], ["Ga", 0.3333, 1.0, 0.4453], ["Ga", 0.1667, 0.1667, 0.4453], ["Ga", 0.3333, 0.5, 0.4453], ["Ga", 0.5, 0.8333, 0.4453], ["Ga", 0.5, 0.3333, 0.4453], ["Ga", 0.6667, 0.6667, 0.4453], ["Ga", 0.8333, 1.0, 0.4453], ["Ga", 0.6667, 0.1667, 0.4453], ["Ga", 0.8333, 0.5, 0.4453], ["Ga", 0.0, 0.8333, 0.4453], ["Ga", 1.0, 0.3333, 0.4453], ["N", 0.0, 0.5, 0.4313], ["N", 0.1667, 0.8333, 0.4313], ["N", 0.0, 0.0, 0.4313], ["N", 0.1667, 0.3333, 0.4313], ["N", 0.3333, 0.6667, 0.4313], ["N", 0.3333, 0.1667, 0.4313], ["N", 0.5, 0.5, 0.4313], ["N", 0.6667, 0.8333, 0.4313], ["N", 0.5, 0.0, 0.4313], ["N", 0.6667, 0.3333, 0.4313], ["N", 0.8333, 0.6667, 0.4313], ["N", 0.8333, 0.1667, 0.4313], ["Ga", 0.0, 0.5, 0.3883], ["Ga", 0.1667, 0.8333, 0.3883], ["Ga", 0.0, 0.0, 0.3883], ["Ga", 0.1667, 0.3333, 0.3883], ["Ga", 0.3333, 0.6667, 0.3883], ["Ga", 0.3333, 0.1667, 0.3883], ["Ga", 0.5, 0.5, 0.3883], ["Ga", 0.6667, 0.8333, 0.3883], ["Ga", 0.5, 0.0, 0.3883], ["Ga", 0.6667, 0.3333, 0.3883], ["Ga", 0.8333, 0.6667, 0.3883], ["Ga", 0.8333, 0.1667, 0.3883], ["N", 0.1667, 0.6667, 0.3742], ["N", 0.3333, 1.0, 0.3742], ["N", 0.1667, 0.1667, 0.3742], ["N", 0.3333, 0.5, 0.3742], ["N", 0.5, 0.8333, 0.3742], ["N", 0.5, 0.3333, 0.3742], ["N", 0.6667, 0.6667, 0.3742], ["N", 0.8333, 1.0, 0.3742], ["N", 0.6667, 0.1667, 0.3742], ["N", 0.8333, 0.5, 0.3742], ["N", 0.0, 0.8333, 0.3742], ["N", 1.0, 0.3333, 0.3742], ["H", 0.3333, 1.0, 0.3518], ["H", 0.1667, 0.1667, 0.3518], ["H", 0.3333, 0.5, 0.3518], ["H", 0.5, 0.8333, 0.3518], ["H", 0.6667, 0.6667, 0.3518], ["H", 0.6667, 0.1667, 0.3518], ["H", 0.8333, 0.5, 0.3518], ["H", 0.0, 0.8333, 0.3518], ["H", 1.0, 0.3333, 0.3518], ["Ga", 0.994, 0.4945, 0.0027], ["Ga", 0.1673, 0.8372, 0.0015], ["Ga", 0.9993, 0.9946, 0.9992], ["Ga", 0.1664, 0.3367, 0.9984], ["Ga", 0.3281, 0.6689, 0.0031], ["Ga", 0.3351, 0.1668, 0.0005], ["Ga", 0.496, 0.5053, 0.9986], ["Ga", 0.6659, 0.8365, 0.9981], ["Ga", 0.4997, 0.9972, 0.9995], ["Ga", 0.6634, 0.3362, 0.9991], ["Ga", 0.8317, 0.6664, 0.0006], ["Ga", 0.8384, 0.1662, 0.0006], ["N", 0.1591, 0.6661, 0.015], ["N", 0.3365, 0.0011, 0.0151], ["N", 0.1653, 0.167, 0.012], ["N", 0.3296, 0.5006, 0.0146], ["N", 0.501, 0.8329, 0.0144], ["N", 0.4982, 0.3387, 0.0137], ["N", 0.6656, 0.6701, 0.0128], ["N", 0.8331, 0.997, 0.0141], ["N", 0.6682, 0.1681, 0.012], ["N", 0.829, 0.4988, 0.015], ["N", 0.9988, 0.8316, 0.0149], ["N", 0.0017, 0.3322, 0.0153], ["Ga", 0.1653, 0.6668, 0.0576], ["Ga", 0.3342, 0.0003, 0.0574], ["Ga", 0.1662, 0.1669, 0.0561], ["Ga", 0.3328, 0.4992, 0.057], ["Ga", 0.5013, 0.8339, 0.0571], ["Ga", 0.5, 0.3347, 0.0566], ["Ga", 0.6662, 0.6674, 0.0562], ["Ga", 0.8331, 0.9989, 0.0567], ["Ga", 0.6669, 0.1671, 0.0561], ["Ga", 0.8323, 0.4998, 0.0573], ["Ga", 0.9997, 0.8331, 0.0573], ["Ga", 0.0008, 0.3329, 0.0575], ["N", 0.0, 0.5, 0.0711], ["N", 0.1667, 0.8333, 0.0711], ["N", 0.0, 0.0, 0.0711], ["N", 0.1667, 0.3333, 0.0711], ["N", 0.3333, 0.6667, 0.0711], ["N", 0.3333, 0.1667, 0.0711], ["N", 0.5, 0.5, 0.0711], ["N", 0.6667, 0.8333, 0.0711], ["N", 0.5, 0.0, 0.0711], ["N", 0.6667, 0.3333, 0.0711], ["N", 0.8333, 0.6667, 0.0711], ["N", 0.8333, 0.1667, 0.0711], ["Ga", 0.0, 0.5, 0.1141], ["Ga", 0.1667, 0.8333, 0.1141], ["Ga", 0.0, 0.0, 0.1141], ["Ga", 0.1667, 0.3333, 0.1141], ["Ga", 0.3333, 0.6667, 0.1141], ["Ga", 0.3333, 0.1667, 0.1141], ["Ga", 0.5, 0.5, 0.1141], ["Ga", 0.6667, 0.8333, 0.1141], ["Ga", 0.5, 0.0, 0.1141], ["Ga", 0.6667, 0.3333, 0.1141], ["Ga", 0.8333, 0.6667, 0.1141], ["Ga", 0.8333, 0.1667, 0.1141], ["N", 0.1667, 0.6667, 0.1282], ["N", 0.3333, 1.0, 0.1282], ["N", 0.1667, 0.1667, 0.1282], ["N", 0.3333, 0.5, 0.1282], ["N", 0.5, 0.8333, 0.1282], ["N", 0.5, 0.3333, 0.1282], ["N", 0.6667, 0.6667, 0.1282], ["N", 0.8333, 1.0, 0.1282], ["N", 0.6667, 0.1667, 0.1282], ["N", 0.8333, 0.5, 0.1282], ["N", 0.0, 0.8333, 0.1282], ["N", 1.0, 0.3333, 0.1282], ["Ga", 0.1667, 0.6667, 0.1712], ["Ga", 0.3333, 1.0, 0.1712], ["Ga", 0.1667, 0.1667, 0.1712], ["Ga", 0.3333, 0.5, 0.1712], ["Ga", 0.5, 0.8333, 0.1712], ["Ga", 0.5, 0.3333, 0.1712], ["Ga", 0.6667, 0.6667, 0.1712], ["Ga", 0.8333, 1.0, 0.1712], ["Ga", 0.6667, 0.1667, 0.1712], ["Ga", 0.8333, 0.5, 0.1712], ["Ga", 0.0, 0.8333, 0.1712], ["Ga", 1.0, 0.3333, 0.1712], ["N", 0.0, 0.5, 0.1853], ["N", 0.1667, 0.8333, 0.1853], ["N", 0.0, 0.0, 0.1853], ["N", 0.1667, 0.3333, 0.1853], ["N", 0.3333, 0.6667, 0.1853], ["N", 0.3333, 0.1667, 0.1853], ["N", 0.5, 0.5, 0.1853], ["N", 0.6667, 0.8333, 0.1853], ["N", 0.5, 0.0, 0.1853], ["N", 0.6667, 0.3333, 0.1853], ["N", 0.8333, 0.6667, 0.1853], ["N", 0.8333, 0.1667, 0.1853], ["Ga", 0.0, 0.5, 0.2283], ["Ga", 0.1667, 0.8333, 0.2283], ["Ga", 0.0, 0.0, 0.2283], ["Ga", 0.1667, 0.3333, 0.2283], ["Ga", 0.3333, 0.6667, 0.2283], ["Ga", 0.3333, 0.1667, 0.2283], ["Ga", 0.5, 0.5, 0.2283], ["Ga", 0.6667, 0.8333, 0.2283], ["Ga", 0.5, 0.0, 0.2283], ["Ga", 0.6667, 0.3333, 0.2283], ["Ga", 0.8333, 0.6667, 0.2283], ["Ga", 0.8333, 0.1667, 0.2283], ["N", 0.1667, 0.6667, 0.2424], ["N", 0.3333, 1.0, 0.2424], ["N", 0.1667, 0.1667, 0.2424], ["N", 0.3333, 0.5, 0.2424], ["N", 0.5, 0.8333, 0.2424], ["N", 0.5, 0.3333, 0.2424], ["N", 0.6667, 0.6667, 0.2424], ["N", 0.8333, 1.0, 0.2424], ["N", 0.6667, 0.1667, 0.2424], ["N", 0.8333, 0.5, 0.2424], ["N", 0.0, 0.8333, 0.2424], ["N", 1.0, 0.3333, 0.2424], ["H", 0.3333, 1.0, 0.2648], ["H", 0.1667, 0.1667, 0.2648], ["H", 0.3333, 0.5, 0.2648], ["H", 0.5, 0.8333, 0.2648], ["H", 0.6667, 0.6667, 0.2648], ["H", 0.6667, 0.1667, 0.2648], ["H", 0.8333, 0.5, 0.2648], ["H", 0.0, 0.8333, 0.2648], ["H", 1.0, 0.3333, 0.2648], ["O", 0.6054, 0.5715, 0.8722], ["O", 0.9727, 0.7869, 0.7905], ["O", 0.0992, 0.6756, 0.8127], ["O", 0.7821, 0.857, 0.7574], ["O", 0.0556, 0.0231, 0.8574], ["O", 0.6958, 0.3166, 0.7503], ["Al", 0.7801, 0.2739, 0.6787], ["O", 0.661, 0.3671, 0.9588], ["O", 0.4775, 0.536, 0.9593], ["O", 0.6505, 0.2851, 0.6571], ["Al", 0.4436, 0.4132, 0.877], ["O", 0.8961, 0.4023, 0.7034], ["O", 0.6489, 0.6891, 0.8099], ["O", 0.4591, 0.9662, 0.6581], ["Al", 0.2283, 0.8656, 0.8828], ["Al", 0.5184, 0.5359, 0.7918], ["Al", 0.6373, 0.7148, 0.8504], ["O", 0.053, 0.7665, 0.8633], ["Al", 0.52, 0.0803, 0.8859], ["O", 0.8028, 0.6302, 0.6576], ["O", 0.9478, 0.4419, 0.9632], ["O", 0.4888, 0.736, 0.8547], ["Al", 0.2602, 0.4103, 0.8377], ["O", 0.1482, 0.8664, 0.6557], ["O", 0.6804, 0.8797, 0.9563], ["Al", 0.3308, 0.5442, 0.9431], ["O", 0.3724, 0.5176, 0.8093], ["Al", 0.8558, 0.5149, 0.9434], ["O", 0.8365, 0.6541, 0.9601], ["O", 0.7807, 0.4805, 0.8069], ["O", 0.6111, 0.997, 0.9028], ["O", 0.7972, 0.581, 0.7126], ["Al", 0.0096, 0.818, 0.9369], ["O", 0.4899, 0.7889, 0.7063], ["O", 0.1866, 0.9363, 0.7568], ["O", 0.479, 0.7009, 0.9171], ["O", 0.3255, 0.8877, 0.8026], ["Lu", 0.9253, 0.7779, 0.7441], ["O", 0.1952, 0.054, 0.8048], ["O", 0.3025, 0.6699, 0.9633], ["O", 0.895, 0.1624, 0.9619], ["Al", 0.9935, 0.3285, 0.9434], ["Al", 0.9757, 0.8652, 0.8797], ["O", 0.2363, 0.7666, 0.7078], ["O", 0.2221, 0.1844, 0.6967], ["Al", 0.3411, 0.9932, 0.9418], ["O", 0.4669, 0.0081, 0.7489], ["O", 0.8126, 0.9831, 0.7042], ["Al", 0.169, 0.0115, 0.681], ["Lu", 0.659, 0.611, 0.9205], ["Al", 0.8345, 0.4629, 0.7317], ["O", 0.8059, 0.8543, 0.8571], ["O", 0.5073, 0.3835, 0.7063], ["O", 0.4763, 0.3856, 0.913], ["O", 0.8917, 0.3078, 0.9115], ["Al", 0.5379, 0.8768, 0.9328], ["Al", 0.9043, 0.0313, 0.845], ["O", 0.7665, 0.1059, 0.755], ["O", 0.6347, 0.149, 0.7003], ["O", 0.1312, 0.9251, 0.9069], ["O", 0.3114, 0.659, 0.6583], ["Al", 0.0761, 0.6219, 0.8512], ["Al", 0.1811, 0.092, 0.7677], ["Al", 0.2955, 0.9232, 0.7293], ["Al", 0.6623, 0.3335, 0.7893], ["Al", 0.7924, 0.1347, 0.8927], ["Al", 0.9371, 0.6089, 0.7942], ["O", 0.9122, 0.3126, 0.8023], ["O", 0.0261, 0.2468, 0.7048], ["Al", 0.8142, 0.3844, 0.8874], ["O", 0.5078, 0.472, 0.657], ["O", 0.6787, 0.8741, 0.654], ["O", 0.3249, 0.4759, 0.8741], ["O", 0.1129, 0.2456, 0.8284], ["O", 0.2175, 0.3521, 0.6558], ["Al", 0.3577, 0.3231, 0.6748], ["O", 0.022, 0.0341, 0.6584], ["O", 0.2495, 0.7135, 0.8665], ["O", 0.881, 0.1707, 0.8571], ["O", 0.5338, 0.3841, 0.781], ["O", 0.016, 0.5247, 0.6554], ["Al", 0.7888, 0.1489, 0.7945], ["Al", 0.195, 0.6884, 0.9351], ["Al", 0.1571, 0.8684, 0.7991], ["O", 0.0251, 0.6553, 0.9294], ["O", 0.3648, 0.1564, 0.9613], ["O", 0.8656, 0.784, 0.9109], ["Al", 0.6982, 0.8479, 0.7912], ["O", 0.4785, 0.9646, 0.9595], ["Al", 0.8592, 0.9999, 0.9432], ["O", 0.3402, 0.0391, 0.7002], ["O", 0.5409, 0.8544, 0.791], ["O", 0.293, 0.2582, 0.7521], ["O", 0.2924, 0.4616, 0.7133], ["Al", 0.9386, 0.1085, 0.6788], ["O", 0.6219, 0.1508, 0.7967], ["O", 0.3555, 0.2955, 0.8476], ["O", 0.7666, 0.4817, 0.9094], ["O", 0.3163, 0.8465, 0.9167], ["O", 0.0408, 0.8745, 0.7056], ["O", 0.8152, 0.0115, 0.8087], ["Al", 0.4681, 0.3829, 0.7442], ["Lu", 0.9968, 0.6853, 0.6805], ["Al", 0.4856, 0.1271, 0.6756], ["O", 0.4991, 0.5588, 0.753], ["Al", 0.4856, 0.9775, 0.7867], ["O", 0.8785, 0.053, 0.9078], ["Al", 0.1979, 0.1465, 0.8372], ["O", 0.9356, 0.4539, 0.8588], ["O", 0.0403, 0.0984, 0.7494], ["Al", 0.9861, 0.3371, 0.837], ["Al", 0.3707, 0.8062, 0.681], ["O", 0.4639, 0.1291, 0.9171], ["O", 0.6203, 0.6679, 0.7002], ["Lu", 0.34, 0.7043, 0.8209], ["O", 0.3649, 0.1765, 0.6553], ["Al", 0.8602, 0.0257, 0.7414], ["Al", 0.6552, 0.542, 0.6843], ["Lu", 0.1355, 0.4563, 0.6818], ["Al", 0.1697, 0.2562, 0.7245], ["O", 0.9497, 0.5903, 0.7557], ["Al", 0.4594, 0.6159, 0.7194], ["O", 0.1689, 0.3784, 0.9576], ["O", 0.8608, 0.1934, 0.6582], ["Al", 0.6583, 0.8361, 0.6899], ["O", 0.9734, 0.949, 0.9593], ["O", 0.1775, 0.8641, 0.9612], ["O", 0.3712, 0.0007, 0.8645], ["O", 0.6835, 0.2201, 0.8758], ["Al", 0.354, 0.6454, 0.8854], ["O", 0.217, 0.5586, 0.9152], ["Al", 0.5024, 0.2779, 0.9372], ["Al", 0.6389, 0.1409, 0.7382], ["O", 0.1553, 0.4945, 0.8357]]}, "definitions": "The barrier for holes is the channel's valence edge less the insulator's, and that for electrons is the insulator's conduction edge less the channel's. By our own rule, the glass's valence edge passes over one filled level for every 20 anions, which in oxides usually puts it 0.2 to 0.7 eV under the highest, and with nitrogen can put it further. Its conduction edge passes over up to as many empty levels that are spread over fewer than ten atoms.", "run_times": ["r²SCAN and HSE06 on the channel's crystal (4 atoms): 11 s on 16 vCPUs (Intel Xeon).", "melt, quench and vibrations of the glass with PET-MAD, 6 runs (120 atoms): 3,182 to 3,355 s each on 4 vCPUs (AMD EPYC).", "r²SCAN relaxation of the glass in the DFT code, 6 runs (120 atoms): 124 to 582 s each on 16 vCPUs (AMD EPYC, Intel Xeon).", "levels of the glass in the DFT code, once with HSE06 and twice with dielectric-dependent PBE0, 6 runs (120 atoms): 195 to 368 s each on 16 vCPUs (AMD EPYC, Intel Xeon).", "melt and quench of the insulator on the channel with PET-MAD, 10 runs (302 atoms): 907 to 1,875 s each on 16 vCPUs (AMD EPYC, Intel Xeon).", "r²SCAN relaxation of the stack in the DFT code, 10 runs (392 atoms): 325 to 729 s each on 16 vCPUs (AMD EPYC, Intel Xeon)."]}